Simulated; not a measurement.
{"formula": "SrPdSi3", "space_group": "I4mm", "property": "vacancy", "of": {"defect": "Sr vacancy", "charge": 0}, "method": {"name": "r²SCAN supercell, relaxed in a fixed cell", "program": "dft", "known_error": "In 25 pure metals the vacancy's energy was 0.3 eV from the measured one on average and up to 1.1 eV off; no alloy or metallic compound was checked, and of magnetic compounds only two oxides, whose O vacancies were 0.3 and 0.9 eV too high."}, "notes": ["It is in a supercell of 50 atoms that repeats every 9.6 Å.", "In the compound the chemical potential of Sr is at most its element's, and wherever it is lower, the vacancy costs less by as much."], "values": {"formation_energy_with_its_atom_put_in_its_element_eV": 3.61, "the_same_with_no_atom_moved_eV": 3.78, "element_as": "fcc Sr (space group Fm-3m, ferromagnetic in r²SCAN, unlike the real metal; the moments lower that metal by about 8 meV per Sr atom)", "change_of_net_moment_muB": 0.0}, "structure": {"cell": {"a": 4.303, "c": 10.038}, "sites": [["Sr", "2a", 0, 0, 0], ["Pd", "2a", 0, 0, 0.3585], ["Si", "2a", 0, 0, 0.607], ["Si", "4b", 0, 0.5, 0.244]], "relaxed_in": "r²SCAN", "starting_structure": "a calculated one from the Materials Cloud three-dimensional crystals database, as copied in the data set Massive Atomic Diversity"}, "ground_state": {"method": "r²SCAN", "program": "dft", "energy_above_hull_meV_per_atom": 8, "magnetic_order": "none"}, "notes_on_the_results": {"notes": ["Relaxing moves the nearest atoms: 12 Si by 0.08 Å inwards on average; 5 Pd by 0.02 Å outwards on average.", "A learned potential (PET-OMat) gave DFT its first guess, and found no other low minimum by pushing the atoms around this vacancy."]}, "run_times": {"this_property": ["The learned potential PET-OMat, relaxations of a supercell with a vacancy (49 atoms, 1 defect position): 41 s on 16 vCPUs (AMD EPYC).", "r²SCAN relaxation in a fixed cell, 2 runs (18 k-points, 4 steps): 29 s (49 atoms) and 31 s (50 atoms) on 16 vCPUs (AMD EPYC).", "r²SCAN single point, 5 runs: from 21 s (5 atoms, 1,750 k-points) to 3.6 min (49 atoms, 175 k-points) on 16 vCPUs (AMD EPYC), summing to 5.9 min.", "r²SCAN single point (5 atoms, 180 k-points): 11 s on 4 vCPUs (AMD EPYC).", "Together these used 2.0 vCPU-hours.", "Its runs, timed or not, include those on the perfect crystal, but not any shared ones behind its element's energy."]}}